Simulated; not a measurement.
{"formula": "MgMoO4", "space_group": "P2/c", "property": "pair of antisites", "of": {"defect": "Mg and Mo on each other's sites", "charge": 0}, "method": {"name": "r²SCAN supercell, relaxed in a fixed cell", "program": "dft", "known_error": "It wasn't checked against measurement; in our tests larger cells changed it by up to 0.52 eV, and may change it by more where the two atoms aren't neighbours or leave their sites."}, "notes": ["Two nearby atoms of unlike elements, from among Mg and Mo, were exchanged in a supercell of 96 atoms that repeats every 11.0 Å, and all atoms were relaxed in the fixed cell.", "Only the neutral defect was calculated, though in a crystal with a gap a charged one may cost less.", "The remaining notes are on the crystal's structure and ground state.", "The gap in r²SCAN is typically 20 to 30% too narrow, by our tests."], "caution": "The crystal's structure or ground state is in some doubt; see the notes after the results.", "structure": {"cell": {"a": 4.691, "b": 5.701, "c": 4.884, "beta": 89.98}, "sites": [["Mg", "2e", 0, 0.177, 0.25], ["Mo", "2f", 0.5, 0.6895, 0.25], ["O", "4g", 0.2438, 0.1217, 0.5975], ["O", "4g", 0.2836, 0.3931, 0.0591]], "relaxed_in": "r²SCAN", "starting_structure": "a calculated one from the Materials Cloud three-dimensional crystals database, as copied in the data set Massive Atomic Diversity"}, "values": {"energy_to_exchange_two_nearby_atoms_eV": 3.88}, "ground_state": {"method": "r²SCAN", "program": "dft", "energy_above_hull_meV_per_atom": 6, "magnetic_order": "none"}, "notes_on_the_results": {"notes": ["The cheapest pair is Mg–Mo (3.47 Å), whose exchange takes 3.88 eV.", "The mean distance to the atoms that were nearest to each site goes from 2.10 to 1.95 Å with Mo on Mg's site (6 O, which end at 1.75 to 2.18 Å) and from 1.83 to 2.06 Å with Mg on Mo's site (4 O, which end at 1.97 to 2.14 Å). The distances that shorten by 0.4 Å or more, to under 3.6 Å, are 1 Mo–O from 3.22 to 2.36 Å and 1 O–O from 3.25 to 2.82 Å.", "The crystal's gap in r²SCAN is 2.91 eV, and the swap leaves 8.0 electrons in it, about 0.5 eV above the valence band. Its empty levels lie down to about 0.3 eV under the conduction band, and further filled levels lie up to about 0.2 eV above the valence band.", "A learned potential (PET-OMat) gave DFT its first guesses, and found no other low minimum by pushing the atoms around this pair, leaving aside any in which it goes back. Also relaxed: Mg–Mo (3.64 Å), 0.78 eV higher; another Mg–Mo (3.47 Å), 1.16 eV higher. A further pair was relaxed only with that potential, which puts Mg–Mo (3.75 Å) higher, though it can misrank them.", "The remaining notes are on the crystal's structure and ground state.", "The crystal lies 6 meV per atom above another structure of this formula, a measured one (COD 2300504) in space group C2/m."]}, "run_times": {"this_property": ["The learned potential PET-OMat, relaxations of a supercell with an antisite pair, 2 runs (96 atoms): 73 s (3 defect positions) and 90 s (1 defect position) on 16 vCPUs (AMD EPYC).", "r²SCAN relaxation in a fixed cell, 3 runs (96 atoms, 9 k-points): from 55 s (6 steps) to 96 s (10 steps) on 16 vCPUs (AMD EPYC), summing to 4.0 min.", "r²SCAN single point, 5 runs (96 atoms): from 49 s (16 k-points) to 61 s (9 k-points, spin-polarised) on 16 vCPUs (AMD EPYC), summing to 4.6 min.", "r²SCAN single point, 2 runs (12 atoms): 7 s (72 k-points) and 8 s (128 k-points) on 4 vCPUs (AMD EPYC).", "r²SCAN relaxation in a fixed cell, 2 runs (96 atoms, 9 k-points): 68 s (6 steps) and 2.0 min (8 steps) on 16 vCPUs (Intel Xeon).", "r²SCAN single point, 3 runs (96 atoms): from 2.6 min (16 k-points) to 4.8 min (9 k-points, spin-polarised) on 4 vCPUs (Intel Xeon), summing to 11 min.", "Together these used 4.6 vCPU-hours.", "Its runs, timed or not, include those on the perfect crystal."]}}